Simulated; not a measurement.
{"formula": "ScSe2", "space_group": "C2/m", "property": "self-trapping of a carrier as a small polaron", "of": {"carrier": "electron"}, "method": {"name": "r²SCAN supercell at one k-point, searched from several distortions in PBEsol, with the carrier's self-interaction avoided by taking its energy from an orbital of the distorted, neutral cell and its forces from a run with a twentieth of it", "program": "VASP 6.6.1, with our DFT code for the permittivities", "known_error": "In 34 cases in oxides and halides, of which only three were free holes, it agreed with measurement on whether a carrier traps itself."}, "notes": ["A starting distortion around a single atom was calculated for Sc, and for no other element."], "caution": "The crystal's structure or ground state is in some doubt; see the notes after the results.", "values": {"trapping_energy_eV": 0.0}, "structure": {"cell": {"a": 14.258, "b": 3.891, "c": 5.368, "beta": 99.61}, "sites": [["Sc", "4i", 0.1761, 0, 0.2168], ["Se", "4i", 0.1872, 0, 0.7228], ["Se", "4i", 0.459, 0, 0.7884]], "relaxed_in": "r²SCAN", "starting_structure": "a calculated one from the Alexandria database"}, "ground_state": {"method": "r²SCAN", "program": "our DFT code", "energy_above_hull_meV_per_atom": 58, "magnetic_order": "none"}, "notes_on_the_results": {"notes": ["The supercell has 48 atoms, and its images lie 9.5 Å apart. In that cell, at one mean-value k-point, away from Γ, VASP relaxed two starting distortions with PBEsol, in which none bound the electron, and then the likeliest of them with r²SCAN. In r²SCAN, at that k-point, the undistorted cell's lowest empty orbital is 71% on Sc and 29% on Se, counting only what lies within spheres about the atoms, which would miss much of it if it is s-like.", "No self-trapped electron was found. From the likeliest starting structure it spread too far to count as localised in both functionals, even when the forces that it exerts on the atoms were artificially increased. So the trapping energy is given as 0. A large polaron, wider than the cell, isn't ruled out.", "The remaining notes are on the crystal's structure and ground state.", "In r²SCAN, a gap as narrow as this crystal's is often half the real one, or less."]}, "run_times": {"this_property": ["Our DFT code, r²SCAN single point (6 atoms, 72 k-points): 6 s on 4 vCPUs (AMD EPYC).", "Our DFT code, r²SCAN DFPT Γ-point phonons, permittivity and Born charges with their ground state (6 atoms, 162 k-points, further k-points of its own for the field's response): 33 s on 16 vCPUs (AMD EPYC)."]}}